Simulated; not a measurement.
{"formula": "Ba2TiS4", "space_group": "P2_1/m", "property": "Seebeck coefficient against doping and temperature", "of": {"carriers": "electrons"}, "method": {"name": "Boltzmann equation at a constant relaxation time, on r²SCAN's bands with spin–orbit coupling and without rVV10", "program": "The DFT code and BoltzTraP2 26.3.1", "known_error": "In our only tests with gaps over 1 eV in r²SCAN, on three oxides and TiCoSb, whose gaps reach 2.2 eV, it fell short of all 14 measured coefficients, typically by a third."}, "notes": ["BoltzTraP2 interpolated the bands from 269 k-points that symmetry leaves distinct, and misses further points near the edges by about 1 meV.", "Each mass is that of one parabolic band with as many electrons and the same conductivity or Seebeck coefficient.", "The values without an axis are for grains of all orientations side by side. In so low a symmetry the axes are the conductivity's principal ones, which are found anew at each doping and temperature.", "While one sign of carrier conducts, the coefficient depends on how the relaxation time changes with energy, and not on its length. The second set of values has scattering in proportion to the density of states, which in doped crystals missed measurements by more, nearly always falling short, and sometimes had the wrong sign.", "The highest power factor is sought among the dopings of 10¹⁷ to 10²¹ per cm³ that give the coefficient the carriers' own sign, and leave the Fermi level within 0.5 eV of the gap.", "Doping only moves the Fermi level in the static crystal's bands, which is crude at 10²¹ per cm³. Phonon drag and polarons are left out, and whether the crystal can be so doped or so heated isn't calculated.", "The remaining notes are on the crystal's structure and ground state.", "The gap in r²SCAN+rVV10 is typically 20 to 30% too narrow, by our tests."], "values": {"net_doping_per_cm3": [1e+18, 1e+19, 1e+20, 1e+21], "seebeck_coefficient_microvolt_per_K": {"300 K": [-620, -422, -225, -49], "600 K": [-689, -491, -293, -108], "900 K": [-744, -546, -348, -161]}, "seebeck_coefficient_with_scattering_by_density_of_states_microvolt_per_K": {"300 K": [-589, -391, -196, -8], "600 K": [-650, -451, -253, -54], "900 K": [-695, -497, -298, -101]}, "seebeck_coefficient_by_axis_microvolt_per_K": {"best conducting": {"300 K": [-615, -417, -220, -35], "600 K": [-677, -478, -280, -90], "900 K": [-727, -529, -331, -141]}, "second": {"300 K": [-623, -425, -229, -57], "600 K": [-693, -495, -298, -111], "900 K": [-746, -548, -350, -162]}, "third": {"300 K": [-639, -440, -243, -90], "600 K": [-740, -542, -346, -174], "900 K": [-807, -608, -411, -224]}}, "conductivity_over_relaxation_time_1e18_per_ohm_m_s": {"300 K": [0.015, 0.15, 1.4, 11], "600 K": [0.011, 0.1, 1.0, 7.5], "900 K": [0.0069, 0.068, 0.67, 5.3]}, "conductivity_over_relaxation_time_by_axis_1e18_per_ohm_m_s": {"best conducting": {"300 K": [0.025, 0.25, 2.4, 16], "600 K": [0.017, 0.17, 1.6, 11], "900 K": [0.01, 0.1, 0.99, 7.5]}, "second": {"300 K": [0.016, 0.16, 1.6, 12], "600 K": [0.012, 0.12, 1.2, 8.8], "900 K": [0.0079, 0.079, 0.77, 6.2]}, "third": {"300 K": [0.0031, 0.031, 0.32, 3.0], "600 K": [0.0029, 0.029, 0.29, 2.7], "900 K": [0.0025, 0.025, 0.25, 2.4]}}, "fermi_level_above_the_conduction_band_bottom_eV": {"300 K": [-0.13, -0.07, 0.0, 0.11], "600 K": [-0.31, -0.19, -0.07, 0.08], "900 K": [-0.53, -0.35, -0.17, 0.03]}, "conductivity_mass_in_electron_masses": {"300 K": [1.9, 1.9, 2.0, 2.7], "600 K": [2.7, 2.7, 2.8, 3.8], "900 K": [4.1, 4.1, 4.2, 5.3]}, "seebeck_mass_in_electron_masses": {"300 K": [2.7, 2.7, 2.6, 1.6], "600 K": [2.3, 2.3, 2.2, 2.0], "900 K": [2.3, 2.3, 2.3, 2.3]}, "highest_power_factor_over_relaxation_time_1e10_W_per_m_K2_s": {"300 K": 7.9, "600 K": 12, "900 K": 14}, "doping_at_that_power_factor_per_cm3": {"300 K": 2e+20, "600 K": 4e+20, "900 K": 7e+20}, "seebeck_coefficient_at_that_power_factor_microvolt_per_K": {"300 K": -171, "600 K": -184, "900 K": -187}, "gap_of_these_bands_eV": 2.65}, "structure": {"cell": {"a": 6.809, "b": 6.763, "c": 8.972, "beta": 109.54}, "sites": [["Ba", "2e", 0.2054, 0.25, 0.0388], ["Ba", "2e", 0.299, 0.25, 0.5794], ["Ti", "2e", 0.791, 0.25, 0.2116], ["S", "2e", 0.5777, 0.25, 0.3582], ["S", "2e", 0.63, 0.25, 0.9462], ["S", "4f", -0.0097, 0.0059, 0.7241]], "relaxed_in": "r²SCAN+rVV10", "starting_structure": "a calculated one from the Alexandria database"}, "ground_state": {"method": "r²SCAN+rVV10", "program": "dft", "energy_above_hull_meV_per_atom": 0, "magnetic_order": "none"}, "notes_on_the_results": {"notes": ["The bands have a gap of 2.65 eV, against a gap of 2.65 eV without spin–orbit coupling.", "Within 0.3 eV of their bottom, the conduction bands have minima at Γ (one valley), at a point near k = (0, 0.23, 0) (2 valleys, 0.18 eV higher), at the zone-boundary point k = (0, 0, 0.5) (one valley, 0.20 eV higher), at the zone-boundary point k = (0.5, 0, 0) (one valley, 0.23 eV higher) and further off at other points. Here k is in the reciprocal axes of the conventional cell. Valleys with a barrier of under 15 meV between them count as one."]}, "run_times": {"this_property": ["r²SCAN single point, 2 runs (14 atoms): 12 s (24 k-points) and 25 s (96 k-points) on 4 vCPUs (AMD EPYC).", "r²SCAN single point with band energies, 3 runs (14 atoms, 24 k-points): from 9 s (bands at 50 k-points) to 17 s (bands at 86 k-points) on 16 vCPUs (AMD EPYC), summing to 36 s.", "r²SCAN single point with band energies (14 atoms, 24 k-points, bands at 10 k-points): 15 s on 4 vCPUs (AMD EPYC).", "r²SCAN+SOC single point with band energies, 3 runs (14 atoms, 24 k-points): from 33 s (bands at 35 k-points) to 95 s (bands at 147 k-points) on 16 vCPUs, summing to 2.8 min.", "BoltzTraP2, band interpolation and Boltzmann transport (14 atoms, 20 bands, 269 irreducible k-points): 5 s on 4 vCPUs (Intel Xeon).", "BoltzTraP2, band interpolation and search for valleys (14 atoms, 20 bands, 269 irreducible k-points): 2 s on 4 vCPUs (Intel Xeon).", "Together these used 58 vCPU-minutes."]}}